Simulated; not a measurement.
{"formula": "Ba2Pd3AuBi4", "space_group": "P-4m2", "property": "Mössbauer parameters", "of": {"nucleus": "197Au"}, "method": {"name": "r²SCAN+rVV10", "program": "dft", "known_error": "Those of linear gold(I) were 11 to 38% too small, and those of square-planar gold(III) up to 1.9 mm/s off, most of all where the measured one is near zero."}, "notes": ["Spin–orbit coupling is left out, which can move the gradients at and beside Au and Bi. In our tests it moved some heavy elements' by next to nothing, and Bi's in Bi₂Se₃ by over half."], "caution": "Some of these results are doubtful; see the notes after them.", "structure": {"cell": {"a": 4.919, "c": 10.97}, "sites": [["Ba", "2g", 0, 0.5, 0.2408], ["Pd", "1a", 0, 0, 0], ["Pd", "2g", 0, 0.5, 0.621], ["Au", "1b", 0.5, 0.5, 0], ["Bi", "1c", 0.5, 0.5, 0.5], ["Bi", "1d", 0, 0, 0.5], ["Bi", "2g", 0, 0.5, 0.8698]], "relaxed_in": "r²SCAN+rVV10", "starting_structure": "a calculated one from the Alexandria database"}, "values": {"sites": {"Au": {"isomer_shift_mm_per_s": null, "quadrupole_splitting_mm_per_s": -0.06}}}, "ground_state": {"method": "r²SCAN+rVV10", "program": "dft", "energy_above_hull_meV_per_atom": 18, "magnetic_order": "none"}, "notes_on_the_results": {"notes": ["The parameters are for atoms at rest. Velocities are for the γ ray of 77.3 keV. The splitting has the sign of eQVzz, for the ground level's tabulated quadrupole moment Q of +547 mb (Stone, IAEA, INDC(NDS)-0833, 2021).", "At Au the isomer shift comes out as +2.29 mm/s.", "At Au, a coarser mesh of k-points changes the quadrupole splitting by 0.02 mm/s.", "So its gradient, in 10²¹ V/m², isn't given as a value: Vzz = −0.55 along c and η = 0.", "By Löwdin's projections in the DFT code, Au's d orbitals hold 9.69 electrons, and dxy + dx²−y² − (dxz + dyz)/2 − dz² is +0.01, with z along the axis of Vzz. These counts move charge from anions to cations, so they compare only between sites with like neighbours, and to about 0.03 electron. A positive imbalance makes Vzz more positive, but uneven p orbitals, which aren't counted, often outweigh it.", "The isomer shift is against a source in Pt, from the density at the nucleus by a straight line that is fitted to the measured shifts of 12 sites. It misses those by nearly a fifth of their range, so the shift isn't given as a value."]}, "run_times": {"this_property": ["r²SCAN+rVV10 single point with electric field gradients (10 atoms, 1,440 k-points): 65 s on 4 vCPUs (Intel Xeon).", "r²SCAN+rVV10 single point with electric field gradients on a coarser k-mesh as a check (10 atoms, 648 k-points): 2.1 min on 4 vCPUs (Intel Xeon).", "r²SCAN+rVV10 single point (10 atoms, 384 k-points): 63 s on 4 vCPUs (AMD EPYC).", "Together these used 17 vCPU-minutes."]}}